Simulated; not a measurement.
{"formula": "Y4Zr3O12", "space_group": "P-1", "property": "point defect", "of": {"defect": "Tm on Y's site", "site": ["Y", "2i", 0.3027, 0.1345, 0.6097]}, "method": {"name": "HSE06 supercell at one k-point, with the atoms held where r²SCAN left them after a search in PBEsol, and corrected for its size, with the 4f electrons of Tm held in the core, as many as Tm³⁺ has", "program": "VASP 6.6.1, with our DFT code for the band gap and the permittivities, and pydefect 0.10.1 for the correction", "known_error": "This sort of defect wasn't checked systematically, but donors' levels deeper than 0.1 eV were 0.3 eV from measured ones on average, and anion vacancies' 0.5 eV; any level at which the 4f shell of Tm gains or loses an electron is missing, and so is any charge that needs one."}, "notes": ["An electron that might trap itself beside it wasn't sought. This Tm has no valence electron left to give once the defect's charge is 0, so at +2 the further holes are on the host's atoms. Only the nearest neighbours are listed, so longer bonds may be left out.", "The remaining notes are on the crystal's structure and ground state.", "The gap in r²SCAN is typically 20 to 30% too narrow, by our tests."], "caution": "Some of these results are doubtful; see the notes after them.", "structure": {"cell": {"a": 6.318, "b": 6.37, "c": 6.552, "alpha": 99.88, "beta": 98.48, "gamma": 99.61}, "sites": [["Y", "2i", 0.3027, 0.1345, 0.6097], ["Y", "2i", 0.3871, 0.6996, 0.8659], ["Zr", "1a", 0, 0, 0], ["Zr", "2i", 0.1518, 0.6025, 0.3301], ["O", "2i", 0.0224, 0.6788, 0.8823], ["O", "2i", 0.0787, 0.9126, 0.3046], ["O", "2i", 0.1716, 0.4303, 0.5746], ["O", "2i", 0.3138, 0.0662, 0.9406], ["O", "2i", 0.4114, 0.8115, 0.5657], ["O", "2i", 0.4137, 0.5837, 0.1795]], "relaxed_in": "r²SCAN", "starting_structure": "a calculated one from the Materials Project"}, "values": {"host_band_gap_eV": 5.83, "stable_charges": null, "transition_levels": [{"charges": "+2/+1", "above_valence_band_eV": null, "below_conduction_band_eV": null}, {"charges": "+1/0", "above_valence_band_eV": null, "below_conduction_band_eV": null}]}, "ground_state": {"method": "r²SCAN", "program": "our DFT code", "energy_above_hull_meV_per_atom": 0, "magnetic_order": "none"}, "notes_on_the_results": {"notes": ["Charges from +2 to −2 were calculated, in a supercell of 76 atoms whose images lie 9.7 Å apart. There, at one mean-value k-point, away from Γ, VASP relaxed 17 defect structures with PBEsol, and then, with r²SCAN, the best at each charge that the defect held. A relaxation stops, often at its first step in the second functional, once it is predicted to gain under 4 meV more in the first or 8 meV in the second, and that gain is counted. One that runs out of steps may have up to 50 meV left. The size correction (after Kumagai and Oba) uses a static permittivity of 17 to 22 by axis. Of two sites it is on the one that is lowest at a charge of 0, by 0.00 eV in PBEsol. Its other charges were started only there, and on another site its levels may differ.", "VASP then ran HSE06 on three of the defect's structures and on the perfect cell, with the atoms held. Those are the states that were stable in r²SCAN or might become so, and the hybrid hasn't tested any other charge. The valence-band top is the perfect cell's highest level, moved by r²SCAN's step from its k-point to the true top, and the gap of 5.8 eV is HSE06's by our DFT code.", "The study in r²SCAN has these doubts. A hole traps itself beside it by 0.74 eV, and in the perfect crystal by 0.74 eV, so the defect hardly binds it, and the energy and levels at a charge of +1 aren't counted. The hybrid ran only on its structures, so a level beside a charge of +1 isn't settled here either.", "As the Fermi level rises through the gap, the defect's charge seems to go from +2 to +1, then 0. (+2/+1) isn't settled, and came out 0.09 eV above the valence-band top and 5.74 eV below the conduction-band bottom. (+1/0) isn't settled, and came out 0.46 eV above the valence-band top and 5.36 eV below the conduction-band bottom. No negative state was found to be stable in the gap.", "Counting from the valence-band top, the study from r²SCAN's energies, in the same gap, has (+1/0) at 0.74 eV. That study's energy at a charge of +1 isn't plain r²SCAN's, whose self-interaction tends to spread a carrier. The trapped hole's energy is taken from its orbital, as calculated in the same structure without that carrier. Not all of that study's levels are settled.", "At a charge of 0, it has 7 O at 2.19 to 2.54 Å, where Y had 7 O at 2.21 to 2.54 Å. At a charge of +1, with one unpaired electron and 84% of the atoms' spin on two O, it has 7 O at 2.20 to 2.48 Å, where Y had 7 O at 2.21 to 2.54 Å. At a charge of +2, it has 7 O at 2.16 to 2.40 Å, where Y had 7 O at 2.21 to 2.54 Å, and 2 O atoms have moved 0.7 to 0.8 Å off their sites, and two O have formed a bond of 1.55 Å.", "At a charge of +2, HSE06 leaves a force of 1.1 eV/Å, net of any in the perfect cell, on an atom, so that state might gain up to some tenths of an eV by relaxing. With self-interaction taken out, the study in r²SCAN traps a hole 0.74 eV from the valence-band top, at a charge of +1. Methods can differ by half an eV or more on such a carrier, even on one structure.", "The 4f electrons of Tm are held in the core, so any band edge, level or trapping that they would bring is left out. That near the valence-band top, and at so high a charge, (+2/+1) may not lie in the gap at all, given the error of the correction for the cell's size.", "HSE06 often makes so wide a gap too narrow, by a few tenths of an eV or, in the widest, by over 2 eV, so levels may lie further from one edge or both than is given, and one just inside the true gap may be missed."]}, "run_times": {"this_property": ["Our DFT code, r²SCAN single point (19 atoms, 48 k-points): 14 s on 4 vCPUs (Intel Xeon).", "Our DFT code, HSE06 single point with band energies (19 atoms, 3×3×3 k-mesh, bands at 8 k-points): 1.9 min on 16 vCPUs (Intel Xeon).", "Our DFT code, r²SCAN single point with band energies (19 atoms, 100 k-points, bands at 4 k-points): 33 s on 4 vCPUs (Intel Xeon Platinum 8488C).", "Our DFT code, r²SCAN DFPT Γ-point phonons, permittivity and Born charges with their ground state (19 atoms, 48 k-points, further k-points of its own for the field's response): 32 s on 16 vCPUs (AMD EPYC).", "pydefect, finite-size charge corrections, 23 runs: 2 to 4 s each on 4 vCPUs (AMD EPYC), summing to 59 s.", "Its runs, timed or not, include those on the perfect crystal, and the semilocal search for the defect's structures."]}}